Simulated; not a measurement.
{"title": "The residual resistivity of Al3Sc (L12) with Cl on sites of Al, 12.0 for each 100 of all its sites, which is 16% of its Al sites", "composition, at.%": {"Sc": 25.0, "Al": 63.0, "Cl": 12.0}, "the perfect crystal": "Al3Sc (L12), Pm-3m (221)", "series": ["The residual resistivity of Al3Sc (L12) with Cl on sites of Al", "The residual resistivity of Al3Sc (L12) with defects, about 12 for each 100 of all the crystal's sites", "The residual resistivity of aluminides with Cl on sites of Al, about 12 for each 100 of all the crystal's sites"], "method": "The Kubo–Greenwood formula, summed by our own script on the levels and velocities of plane-wave PAW DFT in VASP 6.6.1, in r²SCAN, PBEsol and LDA, all on structures that PBEsol relaxed at 400 eV on 2×2×2 k-points. Each method has one self-consistent run on each cell, on 8 other inequivalent k-points, at 400 eV, with a Gaussian smearing of 0.1 eV and the PBE PAW datasets Al, Cl and Sc_sv. The runs have no spin, and no moments were tried. A periodic cell conducts perfectly by itself, so each one's conductivity, as a mean over directions, was summed with an added scattering rate η of 0.1 to 0.5 eV (a Lorentzian's half width), and fitted to 1/(ρ + aη) + cη. The result is the cells' mean ρ, and the extrapolation is our own. The atoms are at rest, so it leaves out phonons, as well as grain boundaries, surfaces, spin–orbit coupling and localisation beyond the cell.", "structures found by": "Three supercells of different shapes each had 52 Sc and 156 Al sites. In each, 25 random Al atoms were replaced by Cl. Each cell was shaken and relaxed on the learned potential PET-MAD, and PBEsol then relaxed its atoms and its cell. The disorder is frozen in, and wasn't annealed. We didn't calculate whether the crystal would hold so much, or would hold it in this form, so a real film may instead have other defects, clusters or a second phase.", "our tests": "We compared about 680 of our results with about 3 defects for each 100 sites, in PBEsol, with the dilute limit by another method and program, which they needn't match exactly. In hosts with ample carriers, about 530 defects with no spin gave a median of 0.99 times that limit, with four fifths between 0.78 and 1.22 times, and all between 0.3 and 2.5. Another 70 weak scatterers, whose limit is under 5 µΩ·cm, gave 0.8 to 2.3 times, and 34 that were run with spin 0.2 to 1.9. In semimetals and other hosts with few carriers, 46 gave 0.1 to 3.3 times. That leaves out the cases that we call unresolved and ten whose guests lay in another place, and no larger amount was compared. The functionals share these errors, so their spread is no bound on them.", "lab check": "This method narrowly passed its lab check on crystals. r²SCAN (or PBEsol, for three with moments) was off by a factor of 1.32 on average, where our limit for passing is 1.35, against the measured residual resistivities of 21 crystals with 2 to 26% of vacancies or solutes. It gave 0.6 to 1.3 times the measured value, but 3.5 times for one nitride whose perfect crystal is unstable. It put in the right order all ten pairs that differ only in amount, and whose measured values differ by over 20%. None had interstitials or exchanged atoms, and none was of NiAl, TiN, Ru, Mo, Rh or Ir.", "doubts": ["Some of these results are doubtful; see the notes after them."], "results": {"r²SCAN": {"the residual resistivity, in µΩ·cm": 160, "the same from each cell alone, µΩ·cm": [156, 168, 157], "the same from η of 0.2 to 0.6 eV, µΩ·cm": 162, "the same for the perfect crystal, which should give zero, µΩ·cm": 0.2, "states at the Fermi level, per eV and atom": 0.39, "the perfect crystal's states there": 0.29}, "PBEsol": {"the residual resistivity, in µΩ·cm": 149, "the same from each cell alone, µΩ·cm": [144, 155, 150], "the same from η of 0.2 to 0.6 eV, µΩ·cm": 152, "the same for the perfect crystal, which should give zero, µΩ·cm": 0.3, "states at the Fermi level, per eV and atom": 0.43, "the perfect crystal's states there": 0.31}, "LDA": {"the residual resistivity, in µΩ·cm": 149, "the same from each cell alone, µΩ·cm": [144, 154, 150], "the same from η of 0.2 to 0.6 eV, µΩ·cm": 151, "the same for the perfect crystal, which should give zero, µΩ·cm": 0.3, "states at the Fermi level, per eV and atom": 0.44, "the perfect crystal's states there": 0.31}}, "the methods' range, as % of their mean": 7, "the resistivity over the number of defects for each 100 of all the sites, µΩ·cm": {"r²SCAN": 13, "PBEsol": 12, "LDA": 12}, "each element's rough share of the states at the Fermi level within the atoms' spheres, in r²SCAN, %": {"Sc": 66, "Al": 28, "Cl": 7}, "the relaxed cells, in PBEsol": {"density, g/cm³": 3.0, "the perfect crystal's density, g/cm³": 3.09, "swelling over the perfect crystal with as many sites, % by volume (unsure by 0.5 points or more)": 6.3, "the largest principal strain of any cell against the perfect crystal, at equal volumes, % (unsure by up to 2 points)": 1.1, "rms move of the atoms from their sites, Å": 0.33, "shortest and typical distance from an atom of the first element to the nearest of the second, Å": {"Cl–Cl": [2.88, 2.99], "Cl–Sc": [2.46, 2.59], "Cl–Al": [2.24, 2.48], "Sc–Sc": [3.58, 3.99], "Sc–Al": [2.75, 2.85], "Al–Al": [2.61, 2.77]}}, "the first cell": {"vectors, Å": [[-0.082, 8.229, -12.457], [-0.022, 12.397, 8.34], [16.783, -0.07, 0.062]], "atoms, Å": [["Al", 0.09, 10.18, -10.54], ["Al", 2.06, 8.14, -10.59], ["Al", 2.17, 2.18, 0.03], ["Al", 16.62, 6.18, -2.02], ["Al", 2.02, 4.07, -2.08], ["Al", 2.09, 6.39, -3.82], ["Al", 0.05, 5.98, 2.14], ["Al", 2.16, 4.08, 2.05], ["Al", 16.68, 10.07, -6.29], ["Al", 1.95, 8.07, -6.16], ["Al", 1.95, 10.14, -8.48], ["Al", 1.99, 8.43, -1.88], ["Al", 16.58, 10.45, 2.09], ["Al", 2.09, 10.42, 0.05], ["Al", 16.66, 10.01, 6.31], ["Al", 2.04, 16.38, -6.27], ["Al", 2.01, 10.4, 4.36], ["Al", 0.06, 14.26, -6.24], ["Al", 1.97, 12.27, -6.33], ["Al", 2.11, 14.22, -8.26], ["Al", 2.5, 12.42, -2.05], ["Al", 2.3, 14.18, -4.35], ["Al", 16.65, 14.48, 2.13], ["Al", 2.08, 12.4, 2.2], ["Al", 2.18, 14.57, 0.33], ["Al", 16.6, 2.18, -2.07], ["Al", 2.06, 14.52, 4.2], ["Al", 16.69, 18.38, -2.16], ["Al", 2.18, 16.71, -2.03], ["Al", 1.99, 18.43, -4.24], ["Al", 16.31, 6.21, -6.09], ["Al", 4.14, 10.22, -10.4], ["Al", 6.2, 8.21, -10.41], ["Al", 6.29, 2.03, 0.01], ["Al", 6.37, 4.05, -2.05], ["Al", 6.31, 6.34, -4.04], ["Al", 4.35, 6.06, 2.18], ["Al", 6.31, 4.02, 2.08], ["Al", 6.43, 6.15, 0.18], ["Al", 6.36, 8.36, -6.24], ["Al", 6.29, 10.18, -8.36], ["Al", 4.33, 10.25, -1.91], ["Al", 6.42, 8.35, -2.1], ["Al", 6.45, 10.17, -4.24], ["Al", 4.3, 10.42, 2.14], ["Al", 6.23, 8.26, 2.1], ["Al", 6.28, 10.28, 0.13], ["Al", 4.16, 10.26, 6.19], ["Al", 6.11, 16.61, -6.34], ["Al", 6.19, 10.34, 4.15], ["Al", 4.18, 14.29, -6.31], ["Al", 6.34, 12.26, -6.32], ["Al", 6.35, 6.12, 4.09], ["Al", 4.02, 14.62, -1.75], ["Al", 4.32, 14.45, 2.15], ["Al", 6.27, 12.42, 2.08], ["Al", 6.22, 14.51, 0.08], ["Al", 4.28, 2.19, -2.07], ["Al", 6.2, 12.35, 6.23], ["Al", 6.3, 14.48, 4.2], ["Al", 4.13, 18.62, -2.13], ["Al", 6.13, 16.73, -1.81], ["Al", 6.11, 18.56, -4.11], ["Al", 4.51, 6.4, -6.03], ["Al", 6.21, 4.1, -6.2], ["Al", 6.25, 6.3, -8.29], ["Al", 8.28, 10.2, -10.44], ["Al", 10.35, 8.17, -10.48], ["Al", 10.43, 1.99, -0.07], ["Al", 8.37, 6.19, -2.03], ["Al", 10.42, 4.14, -1.99], ["Al", 10.48, 6.0, -4.05], ["Al", 8.47, 6.14, 2.13], ["Al", 10.47, 3.97, 1.97], ["Al", 10.45, 6.15, 0.0], ["Al", 8.42, 10.39, -6.26], ["Al", 10.49, 10.27, -8.46], ["Al", 8.54, 10.13, -2.05], ["Al", 10.5, 8.17, -2.05], ["Al", 10.55, 10.38, -4.04], ["Al", 8.29, 10.36, 2.08], ["Al", 10.47, 8.21, 2.08], ["Al", 10.4, 10.27, 0.01], ["Al", 8.26, 10.28, 6.24], ["Al", 10.29, 10.44, 4.03], ["Al", 10.57, 12.24, -6.28], ["Al", 10.54, 5.87, 3.9], ["Al", 8.42, 14.48, -1.84], ["Al", 10.34, 12.21, -2.01], ["Al", 8.25, 14.47, 2.1], ["Al", 10.36, 12.3, 2.02], ["Al", 10.33, 14.43, 0.22], ["Al", 8.29, 2.05, -2.05], ["Al", 10.38, 12.32, 6.27], ["Al", 8.17, 18.62, -2.08], ["Al", 10.24, 16.67, -2.1], ["Al", 10.1, 18.58, -4.06], ["Al", 8.0, 6.15, -6.13], ["Al", 10.42, 16.38, 2.24], ["Al", 12.37, 10.15, -10.49], ["Al", 14.67, 8.21, -10.37], ["Al", 14.69, 1.97, 0.07], ["Al", 12.54, 6.11, -2.05], ["Al", 14.62, 4.09, -2.05], ["Al", 14.59, 6.11, -3.97], ["Al", 12.46, 6.1, 2.05], ["Al", 14.65, 4.2, 1.96], ["Al", 14.62, 6.11, -0.06], ["Al", 12.61, 10.26, -6.23], ["Al", 14.52, 8.24, -6.29], ["Al", 12.57, 10.3, -2.0], ["Al", 14.61, 8.17, -1.99], ["Al", 14.6, 10.16, -4.24], ["Al", 14.69, 10.35, 0.03], ["Al", 14.89, 16.1, -6.14], ["Al", 12.82, 14.2, -6.23], ["Al", 14.75, 12.16, -6.16], ["Al", 14.75, 14.15, -8.12], ["Al", 14.47, 12.54, -1.99], ["Al", 14.81, 14.16, -4.26], ["Al", 12.65, 14.39, 1.98], ["Al", 14.79, 12.54, 2.08], ["Al", 14.68, 14.44, 0.13], ["Al", 12.71, 1.97, -1.99], ["Al", 14.75, 12.5, 6.29], ["Al", 14.62, 14.4, 4.21], ["Al", 12.31, 18.43, -2.07], ["Al", 14.75, 16.28, -1.9], ["Al", 12.88, 6.02, -6.07], ["Al", 14.68, 16.41, 2.16], ["Al", 14.6, 6.14, -8.36], ["Cl", 2.08, 6.92, 0.12], ["Cl", 16.32, 11.04, -1.83], ["Cl", 1.69, 10.05, -3.65], ["Cl", 2.15, 8.83, 2.52], ["Cl", 0.34, 14.16, -2.21], ["Cl", 1.81, 12.59, 6.07], ["Cl", 2.12, 4.06, -5.66], ["Cl", 1.98, 6.18, -7.76], ["Cl", 4.43, 6.13, -1.55], ["Cl", 3.74, 10.7, -5.82], ["Cl", 6.66, 12.13, -2.35], ["Cl", 5.77, 14.67, -3.48], ["Cl", 10.43, 8.22, -6.3], ["Cl", 10.07, 15.61, -6.95], ["Cl", 7.83, 14.26, -5.54], ["Cl", 10.32, 15.33, -4.07], ["Cl", 10.69, 14.2, 4.35], ["Cl", 10.54, 5.69, -7.87], ["Cl", 14.59, 10.61, -8.82], ["Cl", 13.05, 10.29, 1.75], ["Cl", 14.41, 7.9, 2.96], ["Cl", 11.63, 17.72, -5.66], ["Cl", 13.84, 10.37, 4.84], ["Cl", 12.15, 14.06, -2.2], ["Cl", 13.86, 18.42, -3.89], ["Sc", 0.07, 12.4, 8.17], ["Sc", 16.73, 4.16, -4.1], ["Sc", 16.74, 4.04, 0.04], ["Sc", 0.04, 8.03, -8.43], ["Sc", 16.67, 8.17, -4.11], ["Sc", 16.63, 8.13, 0.28], ["Sc", 0.12, 8.13, 4.01], ["Sc", -0.03, 12.17, -8.36], ["Sc", 0.11, 12.17, -4.15], ["Sc", 0.17, 12.63, 0.04], ["Sc", 16.74, 12.42, 4.2], ["Sc", 0.14, 16.18, -4.03], ["Sc", 0.01, 16.72, 0.08], ["Sc", 4.15, 12.4, 8.23], ["Sc", 4.22, 4.21, -4.08], ["Sc", 4.26, 4.11, 0.01], ["Sc", 4.08, 8.2, -8.34], ["Sc", 4.11, 8.54, -4.2], ["Sc", 4.32, 8.19, 0.02], ["Sc", 4.17, 8.16, 4.13], ["Sc", 4.19, 12.15, -8.28], ["Sc", 4.54, 12.41, -3.98], ["Sc", 4.15, 12.4, 0.15], ["Sc", 4.17, 12.46, 4.22], ["Sc", 4.11, 16.44, -4.2], ["Sc", 4.08, 16.76, 0.15], ["Sc", 8.28, 12.39, 8.26], ["Sc", 8.28, 4.18, -4.12], ["Sc", 8.36, 4.09, 0.01], ["Sc", 8.46, 8.22, -8.29], ["Sc", 8.57, 8.23, -4.2], ["Sc", 8.35, 8.22, 0.06], ["Sc", 8.32, 8.33, 4.08], ["Sc", 8.38, 12.19, -8.39], ["Sc", 8.46, 12.3, -4.16], ["Sc", 8.3, 12.37, 0.0], ["Sc", 8.26, 12.39, 4.18], ["Sc", 7.95, 16.36, -4.04], ["Sc", 8.29, 16.58, 0.05], ["Sc", 12.52, 12.36, 8.3], ["Sc", 12.53, 3.97, -4.13], ["Sc", 12.56, 4.02, -0.01], ["Sc", 12.28, 7.96, -8.27], ["Sc", 12.49, 8.16, -4.1], ["Sc", 12.54, 8.23, 0.01], ["Sc", 12.35, 8.31, 4.54], ["Sc", 12.56, 12.22, -8.37], ["Sc", 12.61, 12.31, -4.13], ["Sc", 12.48, 12.34, 0.07], ["Sc", 12.54, 12.35, 4.09], ["Sc", 12.73, 16.07, -4.02], ["Sc", 12.55, 16.47, 0.01]]}, "notes_on_the_results": {"doubts": ["In the relaxation up to 20 of a cell's atoms on sites moved by over 0.6 Å, so many of its defects may have changed their form, and the name says only how they began."]}, "run_times": ["relaxations with the learned potential PET-MAD, and not DFT, 4 runs (208 atoms): 47 to 125 s each on 4 vCPUs (AMD EPYC, Intel Xeon).", "PBEsol relaxation, in VASP, 7 runs (208 atoms): 578 to 6,158 s each on 32 vCPUs (AMD EPYC).", "r²SCAN single point with optical matrix elements, in VASP, 6 runs (208 atoms): 1,644 to 3,018 s each on 32 vCPUs (AMD EPYC).", "PBEsol single point with optical matrix elements, in VASP, 6 runs (208 atoms): 1,026 to 3,146 s each on 32 vCPUs (AMD EPYC, Intel Xeon).", "LDA single point with optical matrix elements, in VASP, 6 runs (208 atoms): 1,323 to 2,957 s each on 32 vCPUs (AMD EPYC, Intel Xeon)."]}